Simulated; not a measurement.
{"formula": "Zr(SO4)2", "space_group": "Pnma", "property": "elastic stiffness", "method": {"name": "r²SCAN, from the stresses under strains of about 1% with the atoms relaxed, at 0 K", "program": "dft", "known_error": "In our tests of r²SCAN on semiconductors and insulators without moments, the bulk modulus was typically 6% from the measured one (167 crystals), and the shear modulus 4%, mostly too high (57)."}, "notes": ["The constants are the independent ones, in Voigt's notation, with x along a and y in the plane of a and b.", "The first three moduli are a polycrystal's, as Hill's means of Reuss's and Voigt's bounds, and they give the sound speeds and the Debye temperature. The hydrostatic bulk modulus is a single crystal's, in the limit of zero pressure. The minimum conductivity is Cahill's estimate of what vibrations alone would carry in the same solid fully disordered, at high temperature, and isn't the crystal's.", "An elastically stable crystal can still have unstable vibrations.", "The remaining notes are on the crystal's structure and ground state.", "The gap in r²SCAN is typically 20 to 30% too narrow, by our tests."], "structure": {"cell": {"a": 8.628, "b": 5.472, "c": 10.974}, "sites": [["Zr", "4c", 0.2448, 0.25, 0.1038], ["S", "4c", 0.1469, 0.25, 0.4075], ["S", "4c", 0.4989, 0.25, 0.6553], ["O", "4c", 0.0693, 0.25, 0.9675], ["O", "4c", 0.1081, 0.25, 0.747], ["O", "4c", 0.2613, 0.25, 0.3081], ["O", "4c", 0.4879, 0.25, 0.1428], ["O", "8d", 0.1052, 0.5334, 0.1622], ["O", "8d", 0.1672, 0.0297, 0.4825]], "relaxed_in": "r²SCAN", "starting_structure": "a calculated one from the Materials Project"}, "values": {"bulk_modulus_GPa": 82.6, "shear_modulus_GPa": 41.2, "young_modulus_GPa": 106, "poisson_ratio": 0.29, "elastically_stable": true, "elastic_constants_GPa": {"C11": 136, "C12": 56.8, "C13": 55.6, "C22": 155, "C23": 51.6, "C33": 127, "C44": 35.0, "C55": 55.8, "C66": 34.6}, "density_g_per_cm3": 3.63, "hydrostatic_bulk_modulus_GPa": 82.3, "bulk_modulus_bounds_GPa": [82.3, 82.8], "shear_modulus_bounds_GPa": [40.5, 42.0], "universal_anisotropy_index": 0.19, "bulk_over_shear_modulus": 2.0, "young_moduli_along_x_y_z_GPa": [103, 123, 97.8], "linear_compressibilities_along_x_y_z_per_TPa": [3.98, 3.42, 4.75], "longitudinal_sound_speed_km_per_s": 6.15, "transverse_sound_speed_km_per_s": 3.37, "mean_sound_speed_km_per_s": 3.76, "debye_temperature_K": 492, "minimum_lattice_thermal_conductivity_W_per_m_K": 1.4}, "measured": ["Measured: density 3.71 g/cm³ (α, single crystal, direct density measurement)."], "ground_state": {"method": "r²SCAN", "program": "dft", "energy_above_hull_meV_per_atom": 0, "magnetic_order": "none"}, "run_times": {"this_property": ["r²SCAN relaxation in a fixed cell for the elastic constants, 7 runs (44 atoms, 54 k-points): from 13 s (1 step) to 51 s (6 steps) on 16 vCPUs (AMD EPYC), summing to 4.8 min."]}}